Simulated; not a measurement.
{"formula": "Ge2MoO6", "space_group": "C2/c", "property": "magnetic ground state among collinear orders", "method": {"name": "r²SCAN+U (U = 2.7 eV on Mo)", "program": "dft", "known_error": "On oxides and halides with a U in our tests, it told rightly whether a magnet has a net moment or is an antiferromagnet in 158 of 184, missed measured ordered moments by 0.3 μB on average, and gave an order to 10 of 11 that really have none. Its competing phases and elements may have used one too. Put on one zero, their energies agreed within 0.13 meV per atom in nine of ten, but about one magnetic run in fifty ended in another state."}, "notes": ["The moments are spins alone, and a site's is that within a sphere whose radius is about 0.4 of its atom's shortest bond. That holds only a third to three quarters of a 4d or 5d ion's spin.", "A label such as O3 counts that element's sites, in the structure's order.", "The gap in r²SCAN+U may be too narrow, but a U on Mo or W can also open a gap in a crystal that is really a metal."], "caution": "Some of these results are doubtful; see the notes after them.", "structure": {"cell": {"a": 9.91, "b": 9.035, "c": 5.649, "beta": 109.71}, "sites": [["Ge", "8f", 0.1961, 0.0879, 0.2373], ["Mo", "4e", 0, 0.4077, 0.25], ["O", "8f", 0.1138, 0.4272, 0.6428], ["O", "8f", 0.1308, 0.0087, 0.4571], ["O", "8f", 0.1357, 0.2683, 0.1957]], "relaxed_in": "r²SCAN+U (U = 2.7 eV on Mo)", "starting_structure": "a calculated one from the Alexandria database"}, "values": {"magnetic_order": "ferromagnetic", "kind_of_order_is_decided_in_this_method": true, "net_moment_μB_per_formula_unit": 2.0, "magnetisation_T": 0.2, "site_moments_μB": {"Mo": 1.07, "O3": 0.03}, "list_of_orders": [{"order": "parallel spins", "energy_meV_per_magnetic_atom": 0}, {"order": "spins opposed in none of the Mo–Mo pairs at 3.28 Å and half at 5.59 Å", "energy_meV_per_magnetic_atom": 1.0}, {"order": "spins opposed in none of the Mo–Mo pairs at 3.28 Å and all at 5.59 Å", "energy_meV_per_magnetic_atom": 1.4}, {"order": "spins opposed in 1/4 of the Mo–Mo pairs at 3.28 Å and 1/4 at 5.59 Å", "energy_meV_per_magnetic_atom": 4.2}, {"order": "spins opposed in all of the Mo–Mo pairs at 3.28 Å and all at 5.59 Å", "energy_meV_per_magnetic_atom": 14.9}]}, "ground_state": {"method": "r²SCAN+U", "program": "dft", "energy_above_hull_meV_per_atom": 109}, "notes_on_the_results": {"notes": ["By their coarse meshes of k-points, the list's energies can be several meV off.", "This is the lowest state found from 12 collinear starts. The list's distances and energies, per Mo, are from rougher runs with fewer k-points, on the structure relaxed from parallel spins. With the full k-points, and relaxed only where that promised a gain, the best other state lies 1.0 meV per Mo higher. The list leaves out further states, from +7.0 up.", "The electrons with a U may settle in several states, and this is the lowest that a search found in this cell. A run that starts from free atoms' orbitals, with high parallel spins, ends instead in another insulating state. Before DFT's relaxation, which may have begun from a structure that a learned potential had relaxed, that lies 4 meV per atom above the lowest state that a search of the orbitals finds.", "A U works against bonds between atoms of Mo or W, and favours moments in their place: in our tests with r²SCAN, it removed the pairs of MoO₂'s measured structure, and took the real La₂Mo₂O₇ from 9 to 67 meV per atom above the hull. Here such atoms have moments and lie near enough to bond, so those moments, the structure and any gap may be false, and the crystal may seem more stable than it is."]}}